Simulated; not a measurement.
{"formula": "Er2MgSe4", "space_group": "Fd-3m", "property": "orbital make-up of the electronic states", "method": {"name": "r²SCAN+rVV10, with Löwdin's projections of the states", "program": "our DFT code", "known_error": "In our tests on 61 crystals, our DFT code and VASP agreed within 0.05 eV on a centre and 1 point on a share nine times in ten, but another choice of orbitals often changes a share by 10 to 60% of itself, and typically moves a centre by 0.1 eV, or by 0.3 for an early metal's d and 0.7 for a metal's p."}, "notes": ["Our DFT code projects the states on free atoms' orbitals, made orthogonal by Löwdin's method, and our own script averages over energy, so counts and shares are approximate.", "A shell's centre is the mean energy of the middle 80% of its filled states, over all its element's atoms, and its marks are the means around their 10% and 90% points. Its count includes its share of the bonds, so a formally empty shell has one too.", "Energies are from the valence-band top, and states are counted down to −17 eV. A shell may have gaps between its marks, so its centre is a mean and needn't be a level. Weight in a distant band can pull a mark far out, and the centre too.", "The shares of the highest filled and the lowest empty state are means over any states that are degenerate with them. Those within 0.3 eV can differ, since a flatter band nearby can outweigh that state.", "The rest of the states lies in shells that aren't named, such as most elements' outer s, or in no orbital, as between the atoms. Most metals' empty p shells aren't projected on, so their neighbours' counts and shares take in part of that weight.", "The d shell of Er is wide enough to take in part of the neighbours' states, so its weight in the filled states can be too high.", "These states are calculated without spin–orbit coupling, which would split Se 4p.", "The remaining notes are on the crystal's structure and ground state.", "Er is calculated as trivalent, with its 4f electrons held in the core, so their moment and levels are left out. Its PAW file is pslibrary's, regenerated with an added f projector that was set by agreement with VASP.", "The gap in r²SCAN+rVV10 is typically 20 to 30% too narrow, by our tests."], "caution": "The crystal's structure or ground state is in some doubt; see the notes after the results.", "structure": {"origin_choice": 2, "cell": {"a": 11.488}, "sites": [["Er", "16c", 0, 0, 0], ["Mg", "8b", 0.375, 0.375, 0.375], ["Se", "32e", 0.2452, 0.2452, 0.2452]], "relaxed_in": "r²SCAN+rVV10", "starting_structure": "a calculated one from the Materials Project"}, "values": {"filled_shells": {"Er 5d": {"electrons_per_atom": 1.8, "centre_eV": null, "lower_mark_eV": null, "upper_mark_eV": -1.2}, "Se 4p": {"electrons_per_atom": 4.9, "centre_eV": -1.83, "lower_mark_eV": -3.3, "upper_mark_eV": -0.6}}, "shares_within_0.3_eV_of_the_valence_band_top_percent": {"Se 4p": 95, "Er 5d": 3, "the rest": 2}, "shares_within_0.3_eV_of_the_conduction_band_bottom_percent": {"Er 5d": 65, "Se 4p": 6, "the rest": 29}, "shares_of_the_highest_filled_state_percent": {"Se 4p": 99, "the rest": 1}, "shares_of_the_lowest_empty_state_percent": {"Er 5d": 64, "Se 4p": 3, "the rest": 33}}, "ground_state": {"method": "r²SCAN+rVV10", "program": "our DFT code", "energy_above_hull_meV_per_atom": 4, "magnetic_order_without_4f_moments": "none"}, "notes_on_the_results": {"notes": ["Part of Er 5d lies far down, among the s bands, which pull its lower mark down to −11.7 eV, and can pull its centre too, which comes out at −3.06 eV, so neither is given as a value.", "The remaining notes are on the crystal's structure and ground state.", "Learned potentials relaxed some other structures of this formula and put them higher, and DFT didn't calculate them, so one may still be lower."]}, "run_times": {"this_property": ["Our DFT code, r²SCAN+rVV10 single point with density of states (14 atoms, 4×4×4 k-mesh, 9×9×9 k-mesh for the density of states): 21 s on 16 vCPUs (AMD EPYC)."]}}